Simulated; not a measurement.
{"formula": "CsK2RhO4", "space_group": "I-42m", "property": "orbital make-up of the electronic states", "method": {"name": "r²SCAN, with Löwdin's projections of the states", "program": "our DFT code", "known_error": "In our tests on 61 crystals, our DFT code and VASP agreed within 0.05 eV on a centre and 1 point on a share nine times in ten, but another choice of orbitals often changes a share by 10 to 60% of itself, and typically moves a centre by 0.1 eV, or by 0.3 for an early metal's d and 0.7 for a metal's p."}, "notes": ["Our DFT code projects the states on free atoms' orbitals, made orthogonal by Löwdin's method, and our own script averages over energy, so counts and shares are approximate.", "A shell's centre is the mean energy of the middle 80% of its filled states, over all its element's atoms, and its marks are the means around their 10% and 90% points. Its count includes its share of the bonds, so a formally empty shell has one too.", "What a shell has below the lowest energy that is counted, as in the 2s bands of N, O and F, is left out, so its count can be short.", "Energies are from the valence-band top, and states are counted down to −12 eV, or −17 for Cs 5p and K 3p. A shell may have gaps between its marks, so its centre is a mean and needn't be a level. Weight in a distant band can pull a mark far out, and the centre too.", "The shares of the highest filled and the lowest empty state are means over any states that are degenerate with them. Those within 0.3 eV can differ, since a flatter band nearby can outweigh that state.", "The rest of the states lies in shells that aren't named, such as most elements' outer s, or in no orbital, as between the atoms. Most metals' empty p shells aren't projected on, so their neighbours' counts and shares take in part of that weight.", "The empty d shell of Cs isn't projected on, so the other atoms' shares take in part of that weight.", "These states are calculated without spin–orbit coupling, which would split Cs 5p.", "The remaining notes are on the crystal's structure and ground state.", "In our tests on compounds of Rh, Ir, Pd, Pt or Au with oxygen or a halogen, the gap in r²SCAN was typically 30 to 50% narrower than HSE06's, which may itself be too wide."], "values": {"filled_shells": {"Cs 5p": {"electrons_per_atom": 5.9, "centre_eV": -8.98, "lower_mark_eV": -9.0, "upper_mark_eV": -8.8}, "K 3p": {"electrons_per_atom": 5.9, "centre_eV": -13.67, "lower_mark_eV": -13.9, "upper_mark_eV": -13.6}, "Rh 4d": {"electrons_per_atom": 6.7, "centre_eV": -4.69, "lower_mark_eV": -5.9, "upper_mark_eV": -0.2}, "O 2p": {"electrons_per_atom": 5.0, "centre_eV": -3.42, "lower_mark_eV": -5.8, "upper_mark_eV": -1.1}}, "shares_within_0.3_eV_of_the_valence_band_top_percent": {"O 2p": 55, "Rh 4d": 40, "the rest": 5}, "shares_within_0.3_eV_of_the_conduction_band_bottom_percent": {"O 2p": 48, "Rh 4d": 44, "the rest": 8}, "shares_of_the_highest_filled_state_percent": {"O 2p": 56, "Rh 4d": 40, "the rest": 3}, "shares_of_the_lowest_empty_state_percent": {"Rh 4d": 44, "O 2p": 43, "the rest": 12}}, "structure": {"cell": {"a": 6.554, "c": 7.765}, "sites": [["Cs", "2a", 0, 0, 0], ["K", "4d", 0, 0.5, 0.25], ["Rh", "2b", 0, 0, 0.5], ["O", "8i", 0.1678, 0.1678, 0.3735]], "relaxed_in": "r²SCAN", "starting_structure": "a calculated one from the Alexandria database"}, "ground_state": {"method": "r²SCAN", "program": "our DFT code", "energy_above_hull_meV_per_atom": 64, "magnetic_order": "none"}, "notes_on_the_results": {"notes": ["The highest energy at which Cs 5p holds most of the states is −8.86 eV, and the next band begins 2.85 eV above that. The highest energy at which K 3p holds most of the states is −13.51 eV, and the next band begins 4.45 eV above that."]}, "run_times": {"this_property": ["Our DFT code, r²SCAN single point with density of states (8 atoms, 6×6×6 k-mesh, 12×12×12 k-mesh for the density of states): 18 s on 16 vCPUs (Intel Xeon)."]}}